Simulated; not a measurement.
{"formula": "K2SiF6", "space_group": "P6_3mc", "property": "electronic permittivity and Born charges", "method": {"name": "HSE06 perturbation theory, with the ions held, on the structure from r²SCAN", "program": "dft", "known_error": "In our tests of HSE06 on 19 crystals without moments, the electronic permittivity was typically 2% from the measured one, and at worst 35% too low."}, "notes": ["The indices and the reflectance, at normal incidence, hold well below the gap and above the vibrations, and the polarisability is by Clausius and Mossotti's relation. A single permittivity is a mean over directions, and the single index and the reflectance follow from the mean electronic permittivity. The principal indices are listed lowest first, and the birefringence is their spread.", "Tensors have x along a and y in the plane of a and b, and a Born tensor is that of the atom at its site's listed position, with a row for each direction of the field. An element's sites are numbered in the structure's order.", "The structure's stability wasn't tested in HSE06.", "The remaining notes are on the crystal's structure and ground state.", "The gap of a halide in r²SCAN is typically 25 to 35% too narrow, by our tests."], "values": {"electronic_permittivity": 1.88, "refractive_index": 1.37, "principal_refractive_indices": [1.369, 1.375, 1.375], "birefringence": 0.007, "reflectance_below_the_gap": 0.025, "electronic_polarisability_Å3_per_formula_unit": 6.74, "electronic_permittivity_tensor": [[1.89, 0, 0], [0, 1.89, 0], [0, 0, 1.87]], "born_charges_e": [{"site": "K1", "mean": 1.2, "tensor": [[1.22, 0, 0], [0, 1.22, 0], [0, 0, 1.16]]}, {"site": "K2", "mean": 1.18}, {"site": "Si", "mean": 3.34, "tensor": [[3.37, 0, 0], [0, 3.37, 0], [0, 0, 3.27]]}, {"site": "F1", "mean": -0.96, "tensor": [[-1.06, 0.12, -0.25], [0.12, -0.91, 0.15], [-0.24, 0.14, -0.92]]}, {"site": "F2", "mean": -0.95, "tensor": [[-1.01, 0.11, -0.15], [0.11, -0.88, 0.09], [-0.15, 0.09, -0.96]]}]}, "measured": ["Measured on K2SiF6 (I1_1 type, Fm-3m): refractive index 1.3391 (at 589 nm).", "Measured on K2SiF6 (Fm-3m): refractive index 1.34 (at 589 nm)."], "structure": {"cell": {"a": 5.596, "c": 9.142}, "sites": [["K", "2a", 0, 0, 0], ["K", "2b", "1/3", "2/3", 0.2214], ["Si", "2b", "1/3", "2/3", 0.8393], ["F", "6c", 0.1887, 0.8113, 0.7351], ["F", "6c", 0.4756, 0.5244, 0.9479]], "relaxed_in": "r²SCAN", "starting_structure": "a measured one from the Crystallography Open Database"}, "ground_state": {"method": "r²SCAN", "program": "dft", "energy_above_hull_meV_per_atom": 0, "magnetic_order": "none"}, "run_times": {"this_property": ["HSE06 single point (18 atoms, 18 k-points): 12 s on 16 vCPUs (AMD EPYC).", "HSE06 DFPT permittivity and Born charges with their ground state (18 atoms, 18 k-points, further k-points of its own for the field's response): 40 s on 16 vCPUs (AMD EPYC).", "Together these used 14 vCPU-minutes."]}}